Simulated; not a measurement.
{"formula": "SbSI", "space_group": "Pnma", "property": "an insulator's quasiparticle gap, as photoemission measures it", "method": {"name": "G₀W₀, starting from the crystal as relaxed in r²SCAN+rVV10", "program": "dft", "settings": {"start": "HSE06"}, "as_run": ["G₀W₀ from HSE06, by the DFT code, on the structure that r²SCAN+rVV10 relaxed in the DFT code, with the screening's full dependence on frequency and without spin–orbit coupling or phonons."], "by_quantity": ["band gap, least direct gap: G₀W₀ from HSE06"], "in_general": "One step of many-body perturbation theory corrects a starting functional's band edges for screened exchange and correlation. Excitons, phonons and spin–orbit coupling, which usually lower absorption edges, are left out. Started from r²SCAN it averaged 0.1 eV above 24 simple solids' measured gaps, and started from HSE06 0.3, scattering by 0.2. From r²SCAN, shallow filled d levels left gaps too narrow, by 1.4 eV in CuCl and 0.5 in ZnO, probably partly because our basis is incomplete. The DFT code calculates the quasiparticle levels. Our own scripts extrapolate them in plane waves and k-points, interpolate the corrections onto the crystal's denser bands, and for heavy atoms may estimate spin–orbit coupling from its effect in r²SCAN."}, "notes": ["G₀W₀ from HSE06, by the DFT code, on the structure that r²SCAN+rVV10 relaxed in the DFT code, with the screening's full dependence on frequency and without spin–orbit coupling or phonons."], "structure": {"cell": {"a": 8.633, "b": 4.087, "c": 10.227}, "sites": [["Sb", "4c", 0.1176, 0.25, 0.1238], ["S", "4c", 0.346, 0.25, 0.4548], ["I", "4c", 0.0088, 0.25, 0.6731]], "relaxed_in": "r²SCAN+rVV10", "starting_structure": "a measured one from the Crystallography Open Database"}, "values": {"band_gap_by_G₀W₀_from_HSE06_in_eV": 2.59, "least_direct_gap_by_G₀W₀_from_HSE06_in_eV": 2.7, "excess_of_the_least_direct_gap_over_the_band_gap_by_G₀W₀_from_HSE06_in_eV": 0.11}, "notes_on_the_results": {"notes": ["Band gap by G₀W₀: 2.59 eV, indirect, from a point near k = (0, 0.2, 0) to a point near k = (0.3, 0, 0.44). The least direct gap is 2.70 eV, at a point near k = (0.25, 0, 0.38). Here k is in the reciprocal axes of the conventional cell.", "In HSE06, G₀W₀'s two edge states lie 2.26 eV apart. With bare exact exchange in place of HSE06's exchange and correlation they would lie 7.2 eV apart, so screening takes back 4.6 eV. The quasiparticles' weights Z are 0.78 at the top and 0.80 at the bottom.", "Convergence: 20 k-points, with the screening and the empty bands cut off at 100 eV, give an unconverged 2.49 eV. Extrapolating the mesh, from 8 and 20 points, changes that by 0.00 eV. Extrapolating the basis, by runs with harder PAW files and cutoffs of up to 260 eV on a coarser mesh, from r²SCAN, and by a remainder that is fitted to higher cutoffs in small cells, changes it by +0.10 eV. The numerical error is about ±0.07 eV, mostly from the basis.", "Spin–orbit coupling narrows r²SCAN's gap by 0.23 eV."], "on_the_method": {"caveats": ["The numerical error is about ±0.07 eV, mostly from the basis."], "uncertainty_of_the_calculation": {"band gap": "0.07 eV"}}}, "run_times": {"this_calculation": ["G₀W₀@HSE06 quasiparticle energies with their ground state (12 atoms, 8 k-points, 895 bands, 100 eV screening cutoff): 3.1 h on 4 vCPUs (AMD EPYC).", "G₀W₀@HSE06 quasiparticle energies with their ground state (12 atoms, 20 k-points, 895 bands, 100 eV screening cutoff): 33 min on 16 vCPUs (AMD EPYC).", "G₀W₀@r²SCAN quasiparticle energies with their ground state, 3 runs (12 atoms, 2 k-points): from 2.1 min (895 bands, 100 eV screening cutoff) to 15 min (1,825 bands, 165 eV screening cutoff) on 4 vCPUs, summing to 21 min.", "G₀W₀@r²SCAN quasiparticle energies with their ground state (12 atoms, 2 k-points, 3,523 bands, 260 eV screening cutoff): 41 min on 16 vCPUs (AMD EPYC).", "r²SCAN+rVV10 single point with band energies (12 atoms, 36 k-points, bands at 8 k-points): 11 s on 4 vCPUs (AMD EPYC).", "r²SCAN single point, 2 runs (12 atoms): 10 s (36 k-points) and 28 s (120 k-points) on 4 vCPUs (Intel Xeon).", "r²SCAN single point with band energies, 2 runs (12 atoms, 36 k-points): 15 s (bands at 68 k-points) and 16 s (bands at 65 k-points) on 16 vCPUs (AMD EPYC).", "r²SCAN single point with band energies, 5 runs (12 atoms, 36 k-points): from 6 s (bands at 3 k-points) to 33 s (bands at 37 k-points) on 4 vCPUs, summing to 1.8 min.", "r²SCAN+SOC single point with band energies (12 atoms, 36 k-points, with a search for the band edges over many further k-points): 15 min on 16 vCPUs (AMD EPYC).", "Together these used 38 vCPU-hours."]}}